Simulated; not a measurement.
{"material": "amorphous Y₀.₇Al₀.₃O₁.₀₉N₀.₂₇ on monolayer WS₂", "family": "amorphous insulators on monolayer channels", "design": {"channel": "WS2", "host": "Y", "guest": "Al", "share": 0.3, "nitrogen": 0.2}, "what": "one periodic stack of amorphous Y₀.₇Al₀.₃O₁.₀₉N₀.₂₇ and monolayer WS₂, with two interfaces", "formula": "Al15W12Y35H8N14O58S24", "method": "A stack is periodic, with one perfect trigonal prismatic sheet of 12 formula units between the two faces of a film of the insulator. The film was melted and quenched alone by the learned potential PET-MAD, with every mass set to 25 u, and four hydrogens on each face, which extra anions balance (two H₂O in an oxide). Restraints kept it within 21 Å, the anions apart, and each hydrogen on an anion near its face. That potential, with D3's dispersion, laid the sheet on the film and set the stack's height. Then r²SCAN+rVV10 relaxed its atoms for up to about eight steps at Γ, and r²SCAN at one other k-point lined up the sheet and the film's middle by the potentials at their atoms. The insulator's edges are medians over 6 cells of the glass alone, which PET-MAD quenched and r²SCAN relaxed. They are from PBE0 with 1/ε∞ of exact exchange, in one snapshot of PET-MAD's zero-point and 300 K vibrations. The sheet is cut from the 2H crystal, as r²SCAN+rVV10 relaxes that. Its edges are the free sheet's in HSE06, each moved as spin–orbit coupling moves r²SCAN's. The code is our DFT code, but for the crystal, the spin–orbit shifts and the glass's ε∞, which are VASP's.", "check_against_measurements": {"summary": "This method failed its check, against 20 barriers for holes by photoemission on MoS₂ and WS₂ of one or more layers. A change of insulator was 1.31 eV off (root mean square), where 0.5 was allowed and predicting no change gives 1.28. The values were 1.0 eV off, and the worst, one each of TiO₂ and ZnO, 2.5 eV. Three changes of channel on silica were 0.95 eV off, against 0.57. Six conduction edges by internal photoemission were from 0.4 eV too low to 1.4 eV too high. These figures are from before hydrogen was tethered to the anions in the melt. The channel's gap, which the barrier for electrons subtracts, is unchecked, as are the density, the permittivity and the bonds.", "properties": {}}, "caveats": ["The barriers rest on the dipoles of the film's faces, which the potential and the assumed amount of hydrogen set, and the standard errors leave that out. The potential feels no long-range field, and nothing keeps a film unpolarised. So a stack's barriers are for the film's middle, between faces whose own can differ by 2 eV. An insulator that is grown on a sheet may meet it quite differently, and its screening of the sheet's gap isn't included.", "A stack has a gap if r²SCAN gives it over 0.3 eV at its one k-point. The others are averaged in, and the mean is unsound if they are the majority.", "By our own rule, a cell is partly crystallised if its cations' strongest Bragg peak is over half a perfect crystal's. Glassy ones have 0.15 to 0.4 of it, and some lie between.", "The hybrid's gaps of these glasses can miss those of real films by about 2 eV either way. Silica's is 9.9 eV against a measured 8.9 (Afanas'ev and Stesmans, 2000).", "The quick quench leaves defects in some films, such as molecules of water, or silicon with under four anions."], "against_photoemission": "This very pair wasn't compared. In the check's Y₂O₃ on monolayer WS₂, the barrier for holes is 1.40 eV below one group's measured value. Nitrogen moves the valence edge, and this design may miss by another amount.", "this_stack": {"electron_barrier_ev": 3.0, "hole_barrier_ev": -0.627, "r2scan_gap_at_one_k_point_ev": 0.399}, "mean_of_all_stacks": {"electron_barrier_ev": 2.818, "hole_barrier_ev": -0.444, "percent_with_a_gap": 75.0}, "partly_crystallised": false, "strongest_bragg_peak_of_the_cations": 0.222, "closest_pair_across_without_hydrogen": {"atoms": "S–O", "angstrom": 2.94}, "hydrogens_on_no_anion": 0, "oxygens_with_two_or_more_hydrogens": 0, "quench_ps": 13.8, "structure_from_learned_potential": {"lattice_angstrom": [[10.97, 0.0, 0.0], [-5.485, 9.5, 0.0], [0.0, 0.0, 25.557]], "sites_fractional": [["W", 0.1794, 0.6599, 0.0546], ["S", 0.8424, 0.3218, 0.9954], ["S", 0.848, 0.3267, 0.1171], ["W", 0.345, 0.9911, 0.0563], ["S", 0.0112, 0.6587, 0.9943], ["S", 0.0133, 0.658, 0.1164], ["W", 0.1783, 0.158, 0.0557], ["S", 0.8453, 0.8262, 0.9953], ["S", 0.8467, 0.8242, 0.1175], ["W", 0.3479, 0.4922, 0.054], ["S", 0.0106, 0.1566, 0.9948], ["S", 0.0141, 0.161, 0.1181], ["W", 0.511, 0.8238, 0.0569], ["S", 0.1785, 0.4914, 0.9937], ["S", 0.1819, 0.494, 0.1135], ["W", 0.5125, 0.3246, 0.0565], ["S", 0.1789, 0.9913, 0.9946], ["S", 0.1786, 0.9918, 0.1169], ["W", 0.6793, 0.6589, 0.0563], ["S", 0.3475, 0.3231, 0.994], ["S", 0.345, 0.3263, 0.1162], ["W", 0.8476, 0.9922, 0.0576], ["S", 0.5153, 0.6613, 0.9943], ["S", 0.5112, 0.6566, 0.1169], ["W", 0.6782, 0.158, 0.0577], ["S", 0.3475, 0.8268, 0.9944], ["S", 0.3433, 0.8236, 0.1171], ["W", 0.8459, 0.4917, 0.056], ["S", 0.5123, 0.1573, 0.9957], ["S", 0.5107, 0.1584, 0.1184], ["W", 0.0123, 0.825, 0.0558], ["S", 0.6791, 0.4923, 0.9957], ["S", 0.6791, 0.4914, 0.1179], ["W", 0.0123, 0.3239, 0.0553], ["S", 0.6797, 0.9909, 0.9985], ["S", 0.6789, 0.9912, 0.1185], ["Y", 0.3507, 0.9696, 0.3843], ["O", 0.7417, 0.0752, 0.6219], ["N", 0.3692, 0.1388, 0.3227], ["Y", 0.3584, 0.7772, 0.5125], ["Y", 0.7719, 0.6105, 0.564], ["Y", 0.6604, 0.4326, 0.7949], ["N", 0.0806, 0.4149, 0.2271], ["O", 0.1433, 0.1739, 0.3494], ["Al", 0.6248, 0.3263, 0.4362], ["Y", 0.3129, 0.0841, 0.5057], ["Y", 0.8032, 0.2779, 0.8684], ["O", 0.3444, 0.6301, 0.8714], ["O", 0.6311, 0.3447, 0.8833], ["Y", 0.6574, 0.0035, 0.7115], ["Y", 0.8843, 0.9774, 0.3846], ["Y", 0.9512, 0.8507, 0.8035], ["O", 0.0055, 0.5807, 0.3006], ["N", 0.7731, 0.3094, 0.4603], ["O", 0.1337, 0.3225, 0.6879], ["O", 0.2825, 0.4341, 0.4066], ["O", 0.9435, 0.208, 0.8317], ["O", 0.856, 0.7378, 0.3053], ["O", 0.933, 0.5967, 0.5133], ["Y", 0.431, 0.6673, 0.3658], ["O", 0.7485, 0.0388, 0.4943], ["N", 0.457, 0.8697, 0.7729], ["Y", 0.3846, 0.4849, 0.4928], ["O", 0.2269, 0.2978, 0.8762], ["O", 0.5518, 0.1368, 0.6833], ["Y", 0.4464, 0.6274, 0.6122], ["N", 0.6816, 0.0334, 0.8785], ["Y", 0.6737, 0.8059, 0.4958], ["N", 0.0727, 0.0063, 0.2551], ["O", 0.433, 0.9914, 0.5528], ["Y", 0.3365, 0.9952, 0.6329], ["O", 0.7352, 0.3614, 0.5685], ["Y", 0.0426, 0.0826, 0.6995], ["O", 0.8101, 0.6016, 0.6459], ["Y", 0.3839, 0.3077, 0.3858], ["N", 0.595, 0.4143, 0.7118], ["O", 0.2744, 0.5694, 0.5434], ["Y", 0.0191, 0.7729, 0.4528], ["O", 0.3002, 0.6175, 0.2998], ["O", 0.454, 0.5868, 0.7003], ["N", 0.831, 0.8473, 0.5735], ["O", 0.2631, 0.6495, 0.6414], ["O", 0.1298, 0.1129, 0.7827], ["O", 0.8711, 0.0245, 0.3008], ["N", 0.2978, 0.1743, 0.6859], ["Al", 0.2742, 0.2326, 0.6198], ["Al", 0.8271, 0.0239, 0.8479], ["Y", 0.7351, 0.3695, 0.655], ["O", 0.8723, 0.1242, 0.7259], ["O", 0.6677, 0.8039, 0.3574], ["Y", 0.5561, 0.3005, 0.2886], ["Y", 0.652, 0.9991, 0.3096], ["Al", 0.8083, 0.1664, 0.4434], ["Y", 0.0378, 0.7055, 0.6809], ["O", 0.8307, 0.7986, 0.4397], ["N", 0.0415, 0.357, 0.3333], ["O", 0.305, 0.3975, 0.6018], ["Al", 0.1764, 0.0398, 0.3183], ["Y", 0.0428, 0.169, 0.5135], ["O", 0.2566, 0.2502, 0.4872], ["O", 0.0862, 0.1082, 0.6058], ["O", 0.9934, 0.4789, 0.891], ["Al", 0.8751, 0.4133, 0.518], ["Al", 0.0218, 0.9321, 0.5789], ["N", 0.9828, 0.1835, 0.4339], ["O", 0.9017, 0.6057, 0.3898], ["O", 0.7745, 0.6489, 0.7854], ["O", 0.1211, 0.8076, 0.8241], ["O", 0.6557, 0.8254, 0.6678], ["O", 0.7424, 0.8853, 0.8033], ["O", 0.3368, 0.0236, 0.8728], ["O", 0.9522, 0.4436, 0.6665], ["O", 0.2552, 0.8642, 0.7035], ["O", 0.5053, 0.4766, 0.3308], ["O", 0.3663, 0.1738, 0.5826], ["Y", 0.5359, 0.817, 0.8404], ["Y", 0.1449, 0.6216, 0.8328], ["Al", 0.3138, 0.4693, 0.8435], ["O", 0.7036, 0.2247, 0.2874], ["O", 0.4559, 0.4438, 0.8217], ["Y", 0.3153, 0.9616, 0.7817], ["O", 0.7324, 0.8517, 0.2284], ["Al", 0.1248, 0.5188, 0.2912], ["Y", 0.1153, 0.4323, 0.6128], ["O", 0.8084, 0.3528, 0.7922], ["Y", 0.3107, 0.676, 0.7237], ["Al", 0.9919, 0.7137, 0.3337], ["O", 0.4535, 0.1979, 0.7859], ["N", 0.1131, 0.8867, 0.3638], ["Y", 0.9938, 0.3566, 0.7447], ["Al", 0.0852, 0.1744, 0.8389], ["O", 0.4553, 0.8807, 0.347], ["Y", 0.0533, 0.2167, 0.273], ["N", 0.2135, 0.4655, 0.7862], ["Y", 0.7004, 0.6155, 0.3758], ["O", 0.9702, 0.3305, 0.5427], ["O", 0.6458, 0.3604, 0.3666], ["Al", 0.8766, 0.8816, 0.2672], ["Y", 0.3319, 0.3824, 0.7342], ["Al", 0.4708, 0.2262, 0.7149], ["O", 0.1104, 0.856, 0.6106], ["O", 0.0886, 0.6053, 0.7498], ["O", 0.7455, 0.1061, 0.3804], ["Y", 0.8506, 0.3704, 0.3525], ["O", 0.5634, 0.8378, 0.567], ["O", 0.252, 0.8669, 0.4625], ["Y", 0.3943, 0.2404, 0.8678], ["O", 0.0775, 0.9674, 0.5118], ["O", 0.4567, 0.1674, 0.437], ["N", 0.4662, 0.7081, 0.4575], ["O", 0.9527, 0.8478, 0.7157], ["O", 0.5725, 0.5921, 0.5463], ["Al", 0.7217, 0.9072, 0.6068], ["Y", 0.7017, 0.6654, 0.7067], ["Al", 0.1117, 0.3045, 0.3872], ["Y", 0.6602, 0.1179, 0.5529], ["O", 0.9713, 0.0059, 0.8687], ["O", 0.5685, 0.4538, 0.4458], ["H", 0.9908, 0.4003, 0.2096], ["H", 0.1203, 0.9898, 0.2239], ["H", 0.1571, 0.4632, 0.1997], ["H", 0.6808, 0.7709, 0.2064], ["H", 0.6598, 0.019, 0.9175], ["H", 0.6584, 0.4088, 0.913], ["H", 0.2512, 0.9468, 0.8869], ["H", 0.0409, 0.4843, 0.9235]]}, "structure_after_r2scan": {"lattice_angstrom": [[10.97, 0.0, 0.0], [-5.485, 9.5, 0.0], [0.0, 0.0, 25.557]], "sites_fractional": [["W", 0.2379, 0.6378, 0.0563], ["S", 0.9021, 0.302, 0.9949], ["S", 0.9023, 0.3026, 0.117], ["W", 0.4034, 0.9709, 0.0568], ["S", 0.0717, 0.6388, 0.9954], ["S", 0.0708, 0.637, 0.1179], ["W", 0.2366, 0.1374, 0.0567], ["S", 0.9042, 0.8053, 0.9955], ["S", 0.9052, 0.804, 0.1189], ["W", 0.4044, 0.4712, 0.0554], ["S", 0.0696, 0.1365, 0.9955], ["S", 0.0715, 0.1396, 0.1187], ["W", 0.5707, 0.8043, 0.0571], ["S", 0.2366, 0.4709, 0.9944], ["S", 0.2393, 0.471, 0.1167], ["W", 0.5706, 0.3042, 0.0565], ["S", 0.2361, 0.9703, 0.9956], ["S", 0.2368, 0.9711, 0.1184], ["W", 0.738, 0.6391, 0.0572], ["S", 0.4034, 0.3027, 0.9944], ["S", 0.4043, 0.3052, 0.1175], ["W", 0.9048, 0.9708, 0.0579], ["S", 0.5722, 0.6393, 0.9948], ["S", 0.5691, 0.6363, 0.1178], ["W", 0.7358, 0.1359, 0.0564], ["S", 0.4047, 0.8052, 0.9951], ["S", 0.4034, 0.804, 0.1182], ["W", 0.904, 0.4708, 0.0564], ["S", 0.5694, 0.1372, 0.9952], ["S", 0.5702, 0.1376, 0.1182], ["W", 0.0702, 0.8043, 0.0569], ["S", 0.7378, 0.4728, 0.9957], ["S", 0.7376, 0.4709, 0.1181], ["W", 0.0707, 0.3041, 0.0562], ["S", 0.7397, 0.9694, 0.9965], ["S", 0.7368, 0.9713, 0.1187], ["Y", 0.336, 0.9796, 0.3851], ["O", 0.7295, 0.0854, 0.6217], ["N", 0.3539, 0.152, 0.3248], ["Y", 0.3457, 0.7867, 0.5116], ["Y", 0.7573, 0.6198, 0.5637], ["Y", 0.6447, 0.4372, 0.7929], ["N", 0.0581, 0.4213, 0.2245], ["O", 0.1168, 0.1759, 0.3477], ["Al", 0.6114, 0.3366, 0.4368], ["Y", 0.2988, 0.0927, 0.5058], ["Y", 0.769, 0.2618, 0.8619], ["O", 0.3242, 0.6309, 0.8729], ["O", 0.607, 0.3399, 0.881], ["Y", 0.6449, 0.0188, 0.7086], ["Y", 0.8657, 0.9855, 0.3805], ["Y", 0.9393, 0.8549, 0.8059], ["O", 0.9956, 0.5931, 0.3006], ["N", 0.7602, 0.3194, 0.4598], ["O", 0.1158, 0.3282, 0.6877], ["O", 0.2649, 0.4431, 0.4045], ["O", 0.9175, 0.1942, 0.8404], ["O", 0.8445, 0.7512, 0.3081], ["O", 0.9171, 0.6068, 0.5125], ["Y", 0.4146, 0.6748, 0.363], ["O", 0.7348, 0.0492, 0.4946], ["N", 0.4507, 0.8783, 0.7723], ["Y", 0.3729, 0.4972, 0.4915], ["O", 0.212, 0.3033, 0.8773], ["O", 0.5349, 0.1468, 0.6806], ["Y", 0.4318, 0.6371, 0.6115], ["N", 0.6579, 0.0217, 0.8856], ["Y", 0.6612, 0.8172, 0.4953], ["N", 0.0625, 0.0158, 0.2548], ["O", 0.4177, 0.9997, 0.5528], ["Y", 0.3191, 0.0013, 0.6319], ["O", 0.7222, 0.3705, 0.5682], ["Y", 0.0277, 0.0876, 0.7018], ["O", 0.7946, 0.6089, 0.6462], ["Y", 0.3661, 0.3158, 0.3888], ["N", 0.574, 0.4226, 0.711], ["O", 0.2639, 0.5792, 0.5435], ["Y", 0.0052, 0.7852, 0.4525], ["O", 0.287, 0.6205, 0.295], ["O", 0.4401, 0.6003, 0.7001], ["N", 0.8154, 0.8545, 0.5731], ["O", 0.2466, 0.657, 0.6413], ["O", 0.1099, 0.1097, 0.7877], ["O", 0.8411, 0.0226, 0.2919], ["N", 0.2777, 0.1798, 0.6866], ["Al", 0.2543, 0.2384, 0.6205], ["Al", 0.8104, 0.0117, 0.8621], ["Y", 0.7191, 0.379, 0.6544], ["O", 0.8567, 0.127, 0.7292], ["O", 0.6484, 0.812, 0.3542], ["Y", 0.5405, 0.3167, 0.2919], ["Y", 0.6322, 0.0154, 0.3113], ["Al", 0.7954, 0.1763, 0.4437], ["Y", 0.0215, 0.7131, 0.6815], ["O", 0.8169, 0.8134, 0.4375], ["N", 0.0243, 0.3636, 0.331], ["O", 0.2895, 0.4058, 0.6041], ["Al", 0.1625, 0.0492, 0.319], ["Y", 0.032, 0.1794, 0.5116], ["O", 0.2456, 0.2606, 0.4835], ["O", 0.0674, 0.1163, 0.6064], ["O", 0.9468, 0.4728, 0.8862], ["Al", 0.8613, 0.4236, 0.5174], ["Al", 0.006, 0.9419, 0.5791], ["N", 0.9681, 0.1921, 0.4329], ["O", 0.8887, 0.6153, 0.3902], ["O", 0.7713, 0.6508, 0.7826], ["O", 0.1134, 0.8132, 0.8268], ["O", 0.6463, 0.838, 0.6683], ["O", 0.7326, 0.8717, 0.8176], ["O", 0.3252, 0.0294, 0.8735], ["O", 0.9368, 0.4512, 0.6658], ["O", 0.242, 0.8708, 0.7037], ["O", 0.4918, 0.4854, 0.3318], ["O", 0.3459, 0.1804, 0.5828], ["Y", 0.5191, 0.8138, 0.8401], ["Y", 0.1224, 0.6186, 0.8332], ["Al", 0.2955, 0.4721, 0.8429], ["O", 0.6887, 0.2388, 0.2879], ["O", 0.4397, 0.4513, 0.8199], ["Y", 0.3046, 0.9651, 0.7811], ["O", 0.7512, 0.813, 0.2116], ["Al", 0.1104, 0.5261, 0.2895], ["Y", 0.1006, 0.4406, 0.6116], ["O", 0.7793, 0.3386, 0.7862], ["Y", 0.2957, 0.6858, 0.7233], ["Al", 0.9801, 0.7242, 0.3346], ["O", 0.4374, 0.2002, 0.7834], ["N", 0.1014, 0.8968, 0.3643], ["Y", 0.9785, 0.3645, 0.7413], ["Al", 0.0651, 0.1712, 0.8439], ["O", 0.4336, 0.8864, 0.3456], ["Y", 0.0303, 0.22, 0.2717], ["N", 0.1951, 0.4716, 0.7861], ["Y", 0.6862, 0.6265, 0.3769], ["O", 0.9583, 0.3426, 0.5414], ["O", 0.6342, 0.3723, 0.368], ["Al", 0.8685, 0.8848, 0.2639], ["Y", 0.3184, 0.3949, 0.732], ["Al", 0.4525, 0.2333, 0.713], ["O", 0.0926, 0.8641, 0.6112], ["O", 0.072, 0.6129, 0.7505], ["O", 0.7318, 0.114, 0.3807], ["Y", 0.8395, 0.3857, 0.353], ["O", 0.5503, 0.8484, 0.5671], ["O", 0.2373, 0.877, 0.463], ["Y", 0.3736, 0.2417, 0.8616], ["O", 0.0637, 0.9788, 0.5122], ["O", 0.4443, 0.1777, 0.4378], ["N", 0.4535, 0.7183, 0.4561], ["O", 0.94, 0.8561, 0.7173], ["O", 0.5578, 0.6009, 0.5462], ["Al", 0.7091, 0.9169, 0.6067], ["Y", 0.6885, 0.6741, 0.7063], ["Al", 0.0941, 0.3121, 0.3854], ["Y", 0.6457, 0.1271, 0.5529], ["O", 0.9643, 0.0059, 0.8778], ["O", 0.5553, 0.4648, 0.4459], ["H", 0.9645, 0.4088, 0.2119], ["H", 0.1155, 0.9996, 0.2255], ["H", 0.1287, 0.4741, 0.1957], ["H", 0.6641, 0.7305, 0.221], ["H", 0.6107, 0.011, 0.9206], ["H", 0.647, 0.4093, 0.9086], ["H", 0.2345, 0.9448, 0.8785], ["H", 0.9885, 0.4788, 0.92]]}, "definitions": "The barrier for holes is the channel's valence edge less the insulator's, and that for electrons is the insulator's conduction edge less the channel's. By our own rule, the glass's valence edge passes over one filled level for every 20 anions, which in oxides usually puts it 0.2 to 0.7 eV under the highest, and with nitrogen can put it further. Its conduction edge passes over up to as many empty levels that are spread over fewer than ten atoms.", "run_times": ["r²SCAN and HSE06 on the channel in our DFT code, 2 runs (3 to 12 atoms): 22 to 28 s each on 16 vCPUs (AMD EPYC, Intel Xeon).", "melt, quench and vibrations of the glass with PET-MAD, 6 runs (104 atoms): 1,314 to 2,002 s each on 4 vCPUs (AMD EPYC, Intel Xeon).", "r²SCAN relaxation of the glass in our DFT code, 6 runs (104 atoms): 103 to 409 s each on 16 vCPUs (AMD EPYC, Intel Xeon).", "levels of the glass in our DFT code, once with HSE06 and twice with dielectric-dependent PBE0, 6 runs (104 atoms): 169 to 601 s each on 16 vCPUs (AMD EPYC, Intel Xeon).", "melt and quench of the film with PET-MAD, 16 runs (130 atoms): 887 to 4,078 s each on 4 vCPUs (AMD EPYC, Intel Xeon).", "relaxation of the sheet on the film with PET-MAD and D3, 16 runs (166 atoms): 434 to 767 s each on 4 vCPUs (AMD EPYC).", "r²SCAN+rVV10 relaxation of the stack in our DFT code, 16 runs (166 atoms): 81 to 273 s each on 16 vCPUs (AMD EPYC, Intel Xeon)."]}